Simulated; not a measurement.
{"formula": "ZrP2Se", "space_group": "Pm", "property": "relaxed structure and formation energy", "method": {"name": "r²SCAN+rVV10", "program": "dft", "known_error": "On layered crystals in our tests, it missed measured formation enthalpies by 0.08 eV per atom and volumes by 1.9% on average. Its competing phases and elements may have used any of our builds. Put on one zero, their energies agreed within 0.13 meV per atom in nine of ten, but about one magnetic run in fifty ended in another state."}, "notes": ["A learned potential took the relaxation's first steps, and DFT finished it. No distortion of lower symmetry was looked for, except any that an order of spins or orbitals brings, so the crystal may be unstable against one.", "The hull is built from a list of measured and predicted phases of these elements, in the same method. Most of those were relaxed by a learned potential and then loosely by DFT, which in a few left the potential's cell as it was.", "In our tests the cohesive energies of 22 transition metals missed by 0.4 eV per atom on average, and a compound carries its elements' errors in proportion.", "A label such as P1 counts that element's sites, in the structure's order.", "Our list of phases has no other structure of this formula, so none was compared."], "caution": "Some of these results are doubtful; see the notes after them.", "values": {"formation_energy_eV_per_atom": -0.92, "energy_above_hull_meV_per_atom": 87, "cohesive_energy_eV_per_atom": 4.86, "band_gap_eV": 0.0, "states_at_fermi_level_per_eV_per_atom": 0.06, "unenhanced_sommerfeld_coefficient_mJ_per_K2_per_mol_of_atoms": 0.14, "density_g_per_cm3": 4.61, "volume_Å3_per_atom": 20.91, "magnetic_order": "none", "dimensions_of_bonding": 2, "is_polar": true, "nearest_neighbours_Å": {"P–P": 2.23, "Zr–P": 2.66, "Zr–Se": 2.74}, "neighbours": {"Zr": "4 P (1 at 2.66, 1 at 2.74 and 2 at 2.85 Å), 4 Se (2 at 2.74 and 2 at 2.76 Å) and 2 Zr at 3.42 Å", "P1": "2 P at 2.23 Å (100° apart) and 2 Zr at 2.66 and 2.74 Å", "P2": "2 P at 2.23 Å (100° apart) and 2 Zr at 2.85 Å", "Se": "4 Zr (2 at 2.74 and 2 at 2.76 Å)"}, "lowest_mixture_of_other_formulas": [{"formula": "ZrP2", "space_group": "Pnma", "share_of_atoms": 0.375, "formation_energy_eV_per_atom": -1.115, "structure_is_from": "the Materials Project"}, {"formula": "ZrSe2", "space_group": "P-3m1", "share_of_atoms": 0.375, "formation_energy_eV_per_atom": -1.57, "structure_is_from": "the Materials Project"}, {"formula": "P", "share_of_atoms": 0.25}], "energy_above_that_mixture_meV_per_atom": 87}, "structure": {"cell": {"a": 3.589, "b": 3.423, "c": 6.812, "beta": 91.89}, "sites": [["Zr", "1a", 0, 0, 0], ["P", "1a", 0.4635, 0, 0.704], ["P", "1b", 1.0673, 0.5, 0.668], ["Se", "1b", 0.5077, 0.5, 0.175]], "relaxed_in": "r²SCAN+rVV10", "before_relaxation": {"source": "a calculated one from the Alexandria database", "space_group": "Pm", "cell": {"a": 3.584, "b": 3.444, "c": 7.747, "beta": 100.59}, "sites": [["Zr", "1a", 0, 0, 0], ["P", "1a", 0.3738, 0, 0.7303], ["P", "1b", 0.9582, 0.5, 0.7042], ["Se", "1b", 0.5591, 0.5, 0.1593]]}}, "notes_on_the_results": {"notes": ["The states at the Fermi level are averaged over about 0.1 eV. Its bands overlap so little that this average may be what gives it most of them, so they and the Sommerfeld coefficient are only rough.", "The crystal's relaxation moved far from the starting structure.", "Through its 4 P and 4 Se, Zr shares faces with 4 Zr, and corners with 4 Zr.", "The strongest bonds, judged by their lengths, form layers, and the shortest contact between those is P–Se at 3.76 Å.", "The formation energy is relative to ω-Zr (lower in r²SCAN+rVV10 than its usual form), black P (measured enthalpies usually start from red P or else from white P, which lies higher) and trigonal Se.", "No moments survive from a start with parallel spins.", "It has no gap, as the valence and conduction bands overlap, by at least 0.15 eV.", "Its bands, in r²SCAN+rVV10, touch or overlap only slightly, and that functional can close a real gap."]}, "run_times": {"relaxation_and_ground_state": ["The learned potential PET-MAD, first guess at the structure, which DFT may not use (4 atoms): 10 s on 4 vCPUs (Intel Xeon).", "r²SCAN+rVV10 single point, 3 runs (4 atoms): from 8 s (384 k-points, light settings) to 14 s (384 k-points, spin-polarised, light settings) on 4 vCPUs (AMD EPYC), summing to 31 s.", "r²SCAN+rVV10 relaxation, 3 runs (4 atoms): from 14 s (448 k-points, 6 steps) to 30 s (2,548 k-points, 5 steps) on 16 vCPUs (AMD EPYC), summing to 61 s.", "r²SCAN+rVV10 single point with band energies, 2 runs (4 atoms, 512 k-points): 9 s (bands at 668 k-points) and 23 s (bands at 2,375 k-points) on 16 vCPUs (AMD EPYC).", "r²SCAN+rVV10 single point with band energies, 2 runs (4 atoms, 512 k-points): 11 s (bands at 35 k-points) and 13 s (bands at 30 k-points) on 4 vCPUs (AMD EPYC).", "Together these used 29 vCPU-minutes."]}}